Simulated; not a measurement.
{"formula": "Rh2ZrSn", "space_group": "I4/mmm", "property": "Mössbauer parameters", "of": {"nucleus": "119Sn"}, "method": {"name": "r²SCAN", "program": "dft", "known_error": "In our tests its isomer shifts missed 27 measured ones by 0.12 mm/s on average, and its splittings were typically a quarter off, and too large for tin(II)."}, "notes": ["The parameters are for atoms at rest. Velocities are for the γ ray of 23.87 keV. The splitting has the sign of eQVzz, for the excited level's tabulated quadrupole moment Q of −132 mb (Stone, IAEA, INDC(NDS)-0833, 2021).", "The isomer shift is against CaSnO₃ or SnO₂, from the density at the nucleus by a straight line that is fitted to the measured shifts of 27 sites. How well it ranks similar crystals hasn't been tested.", "Spin–orbit coupling is left out, which can move the gradients at and beside Sn. In our tests it moved some heavy elements' by next to nothing, and Bi's in Bi₂Se₃ by over half."], "values": {"sites": {"Sn": {"isomer_shift_mm_per_s": 1.41, "quadrupole_splitting_mm_per_s": -0.35, "Vzz_1e21_V_per_m2": 4.18, "asymmetry": 0, "Vzz_axis": "along c"}}}, "structure": {"cell": {"a": 4.268, "c": 7.435}, "sites": [["Rh", "4d", 0, 0.5, 0.25], ["Zr", "2a", 0, 0, 0], ["Sn", "2b", 0, 0, 0.5]], "relaxed_in": "r²SCAN", "starting_structure": "a calculated one from the Open Quantum Materials Database"}, "ground_state": {"method": "r²SCAN", "program": "dft", "energy_above_hull_meV_per_atom": 4, "magnetic_order": "none"}, "notes_on_the_results": {"notes": ["By Löwdin's projections, Sn's valence shell holds 1.29 s and 2.96 p electrons, of which the p orbital along the axis of Vzz holds 0.98 electrons, and the two across it 0.99 each on average. These counts move charge from anions to cations, so they compare only between sites with like neighbours, and to about 0.03 electron. In our tests an imbalance of under 0.2 electron followed the gradient poorly. In a few test crystals an s electron was worth about +3.6 mm/s of shift, and a p electron −0.4."]}, "run_times": {"this_property": ["r²SCAN single point with electric field gradients (4 atoms, 16,000 k-points): 19 s on 16 vCPUs (Intel Xeon).", "r²SCAN single point with electric field gradients (4 atoms, 19×19×19 k-mesh): 27 s on 4 vCPUs (AMD EPYC).", "r²SCAN single point (4 atoms, 3,456 k-points): 21 s on 4 vCPUs (AMD EPYC).", "Together these used 8.3 vCPU-minutes."]}}